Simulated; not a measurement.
{"formula": "ZnCr2O4", "space_group": "Fd-3m", "property": "relaxed structure and ground state", "method": {"name": "r²SCAN+D4", "program": "dft", "in_general": "The crystal is relaxed with density functional theory in a plane-wave PAW code, using r²SCAN+D4, with spin. That is r²SCAN, a meta-GGA functional, with the D4 correction for dispersion forces. DFT starts from a learned potential's guess (PET-MAD or PET-OMat) where that lies near the starting structure, and from the starting structure too where the guess goes far. A few collinear magnetic orders are tried wherever a moment survives, and the relaxation keeps the starting symmetry unless such an order lowers it. All this is at 0 K, for perfectly ordered crystals, without zero-point energy, spin–orbit coupling or a Hubbard U. D4 adds an attraction between pairs of atoms, whose strength goes by their elements, their numbers of neighbours and their estimated charges, and a term for triples. For many elements the pairs' strength can change abruptly with the number of neighbours, which put steps of up to 40 meV per atom in the energies of their measured crystals as we scaled the cells. Such steps turned up with Be, Na, Mg, K, Ca, Cr, Mn, Fe, Co, Ni, Rb, Sr, Tc, Ru, Pd, In, Sn, Cs, Ba, Eu, Re, Os, Tl and Pb, though seldom with some of them. Smaller ones, of up to about 7 meV per atom, also turned up with some of the other elements, most often Mo and W."}, "notes": ["The dispersion term of r²SCAN+D4 can change abruptly with an atom's number of neighbours. As we scaled measured crystals' cells, this put steps of up to 41 meV per atom in the energies of some with Cr. We didn't check this crystal or its elements' references for such a step. One could make its cell and energy wrong."], "structure": {"origin_choice": 2, "cell": {"a": 8.3}, "sites": [["Zn", "8a", 0.125, 0.125, 0.125], ["Cr", "16d", 0.5, 0.5, 0.5], ["O", "32e", 0.2611, 0.2611, 0.2611]], "relaxed_in": "r²SCAN+D4", "starting_structure": "a measured one from the Crystallography Open Database", "before_relaxation": {"space_group": "Fd-3m", "origin_choice": 2, "cell": {"a": 8.329}, "sites": [["Zn", "8a", 0.125, 0.125, 0.125], ["Cr", "16d", 0.5, 0.5, 0.5], ["O", "32e", 0.2666, 0.2666, 0.2666]]}}, "values": {"volume_Å3_per_atom": 10.21, "density_g_per_cm3": 5.42, "formation_energy_eV_per_atom": -2.337, "band_gap_eV": 2.65, "least_direct_gap_eV": 2.65, "magnetic_order": "antiferromagnetic", "net_spin_moment_μB_per_formula_unit": 0.0, "largest_atomic_spin_moment_μB": 2.4}, "measured": ["Measured at 298 K: a = 8.329 Å (Levy, American Mineralogist, 2005; COD 9003703). The relaxed volume is 1.0% smaller. In the measured cell, the relaxed fractional coordinates put every atom within 0.08 Å of its measured place."], "notes_on_the_results": {"notes": ["Relaxed ZnCr₂O₄: space group Fd-3m, 14 atoms in the primitive cell, 10.21 Å³ per atom, 5.42 g/cm³", "Neighbours: Zn has 4 O at 1.96 Å [ZnO₄ tetrahedron]. Cr has 6 O at 1.99 Å [CrO₆ octahedron, angles 85 to 95°]. O has 1 Zn at 1.96 Å and 3 Cr at 1.99 Å. The shortest Cr–Cr distance is 2.93 Å, Zn–Cr 3.44 Å and Zn–Zn 3.59 Å.", "Formation energy: −2.337 eV per atom, from hcp Zn (space group P6_3/mmc), antiferromagnetic bcc Cr (space group Im-3m) and O₂ molecules.", "Magnetism: antiferromagnetic, with no net moment. Spins are opposed in 2/3 of the Cr–Cr pairs at 2.93 Å. The spins form (210) layers 0.9 Å apart, two up and two down. The moments within atomic spheres, whose radii are about 0.4 of each atom's shortest bond and so grow with it, are Cr ±2.40 μB.", "This is the lowest state found from six collinear starts. On the structure relaxed from parallel spins, rougher runs with fewer k-points give the states these energies in meV per Cr, by the share of Cr–Cr pairs that are opposed: this order (2/3 at 2.94 Å and 1/3 at 5.09 Å), −36; 2/3 at 2.94 Å and 2/3 at 5.09 Å, −33; half at 2.94 Å and half at 5.09 Å, −25; 1/3 at 2.94 Å and 2/3 at 5.09 Å, −19.0; parallel, 0. With each relaxed and with the full k-points, this state lies 40 meV per Cr below parallel spins. The list leaves out the state without moments, which lies at +2211.", "This order strains the crystal by up to 0.4% and shifts atoms by up to 0.01 Å, which is averaged out in the structure above.", "Band gap (r²SCAN+D4): 2.65 eV, direct. That is in the zone of the magnetic cell, which is twice as large as the crystal's primitive cell and folds its bands."]}, "run_times": {"this_calculation": ["r²SCAN+D4 single point, 8 runs: from 3 s (14 atoms, 4×4×4 k-mesh, light settings) to 16 s (28 atoms, 32 k-points, spin-polarised, light settings) on 4 vCPUs (Intel Xeon), summing to 82 s.", "r²SCAN+D4 single point (28 atoms, 150 k-points, spin-polarised): 76 s on 16 vCPUs (Intel Xeon).", "r²SCAN+D4 relaxation (14 atoms, 4×4×4 k-mesh, spin-polarised, 6 steps): 32 s on 4 vCPUs (Intel Xeon).", "r²SCAN+D4 relaxation, 2 runs (28 atoms, 36 k-points, spin-polarised): 79 s (7 steps) and 2.2 min (8 steps) on 16 vCPUs (Intel Xeon).", "r²SCAN+D4 single point with band energies, 3 runs (28 atoms, 150 k-points, spin-polarised): from 57 s (bands at 19 k-points) to 73 s (bands at 65 k-points) on 16 vCPUs (Intel Xeon), summing to 3.3 min.", "Together these used 2.3 vCPU-hours."]}}